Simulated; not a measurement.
{"formula": "Ba3AlF9", "space_group": "Pnma", "property": "large polarons", "method": {"name": "r²SCAN, by Fröhlich's model and Feynman's solution of it, from the band masses, the Born charges and the vibrations at Γ", "program": "dft", "known_error": "In our tests on six simple semiconductors and halides, the electrons' coupling lay within 20% of the value that follows from measurements in five (listed by Devreese, arXiv:cond-mat/0004497) and was half of it in CuCl (whose measured phonon we took from memory), and holes, edges of d or f bands and compounds of Pb, Bi or Po weren't tested."}, "notes": ["Masses are in electron masses, at the polar phonons' energy from each band edge, and α is the Fröhlich coupling. The model leaves out short-range forces, which can trap a carrier whatever its α.", "The remaining notes are on the crystal's structure and ground state.", "The gap of a halide in r²SCAN is typically 25 to 35% too narrow, by our tests."], "caution": "Some of these results are doubtful; see the notes after them.", "structure": {"cell": {"a": 10.072, "b": 5.543, "c": 14.835}, "sites": [["Ba", "4c", 0.053, 0.25, 0.1015], ["Ba", "4c", 0.1699, 0.25, 0.5429], ["Ba", "4c", 0.2653, 0.25, 0.8202], ["Al", "4c", 0.4788, 0.25, 0.1682], ["F", "4c", 0.1381, 0.25, 0.275], ["F", "4c", 0.3281, 0.25, 0.1011], ["F", "4c", 0.3601, 0.25, 0.6523], ["F", "8d", 0.0458, 0.0179, 0.4071], ["F", "8d", 0.0812, 0.5192, 0.7413], ["F", "8d", 0.1491, 0.0032, 0.9567]], "relaxed_in": "r²SCAN", "starting_structure": "a measured one from the Crystallography Open Database"}, "values": {"electron_frohlich_coupling": null, "electron_polaron_binding_meV": null, "electron_polaron_mass_m_e": null, "hole_frohlich_coupling": null, "hole_polaron_binding_meV": null, "hole_polaron_mass_m_e": null, "mean_longitudinal_polar_phonon_meV": null}, "ground_state": {"method": "r²SCAN", "program": "dft", "energy_above_hull_meV_per_atom": 8, "magnetic_order": "none"}, "notes_on_the_results": {"notes": ["A polar vibration is so soft that the coupling depends on small errors in the forces. The lowest polar one lies at 23 cm⁻¹, and its kinetic energy is 71% F and 26% Ba. Adding (2.5 meV)² to the square of each vibration's energy changes the coupling by more than our limit of 8%.", "ε∞ is 2.28 and ε₀ is too large to be sure of, and 1/ε∞ − 1/ε₀, as a mean over directions, is 0.379. The longitudinal polar modes that screen most lie between 6 and 80 meV. One mean stands for them only roughly. Of all this, only ε∞ counts as a value.", "Electrons, at Γ: the conductivity mass is 0.49, and α uses ⟨√m⟩² = 0.49. Summed over the polar modes, α is 6.30, and with a mean phonon of 29 meV the length √(ħ/2mω) is 16.3 Å. The polaron is bound by 208 meV, and its mass is 4.2. The polaron's binding and mass are unsure, since so strongly coupled a carrier may well trap itself and hop, which a large polaron's model doesn't describe. None of these numbers for the electrons counts as a value, since they rest on that soft vibration.", "Holes, at Γ: their bands are flat in some direction, so they have no mass, and the model doesn't apply.", "The lowest vibration at Γ, at 16 cm⁻¹, is too near zero to tell whether the crystal would distort."]}, "run_times": {"this_property": ["r²SCAN DFPT Γ-point phonons, permittivity and Born charges with their ground state (52 atoms, 12 k-points, further k-points of its own for the field's response): 3.6 min on 16 vCPUs (AMD EPYC).", "r²SCAN single point with band energies (52 atoms, 12 k-points, bands at 56 k-points): 53 s on 16 vCPUs (AMD EPYC).", "Together these used 71 vCPU-minutes."]}}